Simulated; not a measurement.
{"what": "the Si 2p and Ge 2p XPS lines at a defect", "defect": "a vacancy of Si", "place": "2.0 Å into the Si from interface 1, the (001) interface of Si₀.₇₅Ge₀.₂₅ under Si", "stack": "Si₀.₇₅Ge₀.₂₅ on Si(001)", "series": ["XPS lines: the Si vacancy in a stack of Si₀.₇₅Ge₀.₂₅ on Si(001), by its depth at interface 1, the (001) interface of Si₀.₇₅Ge₀.₂₅ under Si"], "model": "The clean cell has 240 atoms and is 12.2 × 12.2 Å in the plane. It repeats 17 Å of Si₀.₇₅Ge₀.₂₅ and 16 Å of Si, with no vacuum. The cell is a coherent (001) superlattice of 17 Å of Si₀.₇₅Ge₀.₂₅ and 16 Å of Si, with Si's r²SCAN lattice constant in the plane (a = 5.444 Å). The Si₀.₇₅Ge₀.₂₅ is compressed by 0.9%. The alloy is quasi-random, with nearly its mean composition in each plane, and its band edges are those of a small cell that was chosen to match larger random ones'. It was built from the ideal lattices, and r²SCAN relaxed its atoms and, with the alloy ordered, its period.", "method": "XPS binding energies by ΔSCF in VASP 6.6.1, with plane waves to 420 eV and PAW potentials, in the screened hybrid HSE06, the meta-GGA r²SCAN and the GGA PBEsol, each self-consistent. A binding energy is the total energy with one core electron taken from one atom, less the ground state's, with the atoms held. The valence electrons relax about the hole. The hole is spherical and has no spin, and the other core electrons are frozen, so there are no multiplets, spin–orbit splittings, satellites or widths. The structures were relaxed beforehand in our DFT code's HSE06. The runs have the one k-point (¼, ¼, ¼). The electron leaves the cell, and the hole's periodic images are removed by this study's own solution of Komsa and Pasquarello's model, with the layers' calculated optical permittivities. That leaves a lone hole at its nearest interface, with the thick layer on each side going on for ever, and with any layer of under 8.5 Å between them as it is. No layer has free carriers. The defect has the lowest form that a search found near its site, from starts that were built by rule or proposed by learned potentials. It's named as it was built, and its bonds show what it became. Only a few of the added and near atoms have a hole. Most near ones were picked for a bond to an added atom or for the largest change of their potential in our DFT code, so they aren't typical. Each charge has the spin that a search for lower electronic states found in our DFT code, and keeps it with the hole. Of the charges that stayed at the defect, those given are up to three that HSE06 has lowest as the Fermi level crosses the gap of Si₀.₇₅Ge₀.₂₅, with the one at its top, and the neutral one of a bare O vacancy. None under −4 was tried, and those over +4 only for some impurities and added protons. The defect's own images are removed by that model too, with static permittivities, and its cell is lined up with the clean stack at the far atoms. The PAW files are Ge_d_GW and Si_GW. VASP's warning from BRMIX comes once, as a charged cell's run starts from neutral atoms' densities, and is harmless there. Where mixing didn't settle, a run went on by direct minimisation, and any error from FEXCP is that first try's.", "known_errors": "Against measurements, this study's HSE06 values (r²SCAN's at metals) were off on average by 0.32 eV (28.4%) in 55 shifts of atoms at interfaces or defects (with the right sign in 50 of the 51 of 0.3 eV or more), 0.33 eV (12.1%) in 16 shifts between layers (with the right sign in 16 of the 16 of 0.3 eV or more) and 0.42 eV (42% of a typical shift of 1 eV) in 38 lines counted from another element's or from a metal's Fermi level. Our marks are 25% with nine right signs in ten for each of the first two groups, and 0.5 eV for the third. By those, the first misses. Without GeO₂'s values, whose miss led us to change Ge's PAW file, the first group was 0.29 eV (26.6%) off, and the first misses. 49 more measured values have no calculated one. A measured peak's assignment to a bonding is itself often inferred, and some were measured on another shell, as Ga's and Ge's 3d. Of the shifts in the first two groups, Si's 36 were 0.20 eV (10.8%) off; Ge's 5 were 0.70 eV (39%) off, too small. As a test of the frozen core, HSE06's shifts between gas molecules were set against all-electron ΔSCF in PySCF: Si 2p was, on average over 5 shifts, 0.26 eV (12%) too large; Ge 2p was, on average over 4 shifts, 0.04 eV (1%) too large. In r²SCAN, a cell of twice the area moved six shifts in three clean stacks by up to 0.04 eV (4% of a shift of 1 eV), and a 4 × 4 mesh of k-points by up to 0.01. A shift between two layers includes this model's interface dipole. Its error can only be judged from the band offsets, which have the functional's own error too. In our DFT code's HSE06 its barrier for holes from Si₀.₇₅Ge₀.₂₅ into Si, as a mean over its interfaces, is 0.04 eV (21%) over the median of 4 laboratories' measurements. Over this study's defects the size checks average 0.02, 0.03 and 0.07 eV at charges 0, ±1 and ±2 (about 9, 3 and 6% of the initial-state changes), though far-reaching forms have none. At ±3 and ±4, where few have one, the correction for the defect's images averages 0.4 eV (25%). No higher charge has one, so those are the least sure. ", "notes": ["An unpaired electron splits the lines of the atoms that it lies on, and the values are of the mean."], "conventions": "A shift is positive where the binding energy is higher, and counts from a layer's mean line in the clean stack: Si 2p and Ge 2p from that of the Si₀.₇₅Ge₀.₂₅. A mean line is that of the layer's regular inner atoms, with their mean initial state and the mean screening of up to three of them. A shift's initial-state part is that of the core's Kohn–Sham level in the ground state, and its final-state part is the rest, which comes from how the hole is screened. Each binding energy is calculated as a difference from the same line in a gas, and put on an absolute scale by the measured Si 2p at 107.3 eV in SiH₄ (as given in Ozaki, arXiv:1607.05544, 2016). A shift uses no measured value. The valence edge of Si₀.₇₅Ge₀.₂₅ is its bulk's, at the layer's middle in the clean stack, in each functional's own bands, and a crystal's includes spin–orbit coupling. Its distance from this cell's last filled level is our DFT code's, with r²SCAN's for PBEsol. A measurement from the Fermi level is higher by that level's height over the edge. An IAO charge is an atom's charge in our DFT code's intrinsic atomic orbitals, in HSE06, without the hole. Atoms keep their numbers in the clean stack. A depth counts from the plane that divides two layers, which an interface's own atoms can lie on either side of. Interface 1 is the (001) interface of Si₀.₇₅Ge₀.₂₅ under Si. Interface 2 is the (001) interface of Si under Si₀.₇₅Ge₀.₂₅. Added atoms follow the last. A change is an atom's binding energy with the defect, less its own in the clean stack. Places in Å count from the defect's centre, with z across the layers. A size check is what a cell of twice the area, relaxed again, would add to a line's initial-state part, going by the potential at that atom in our DFT code's HSE06. The values don't include it.", "mean_lines_of_the_clean_stack": [{"line": "Si 2p", "layer": "Si₀.₇₅Ge₀.₂₅", "inner_atoms": 60, "of_which_a_hole_counts_in_the_mean": 1, "shift_eV": "the zero", "Si 2p binding energy from the valence edge of Si₀.₇₅Ge₀.₂₅, eV": {"HSE06": 99.37, "r²SCAN": 99.5, "PBEsol": 99.82}, "standard_deviation_of_their_initial_state_shifts_in_PBEsol_eV": 0.05, "slope_of_the_layer's_initial_state_shifts_along_z_in_PBEsol_eV_per_nm": 0.0, "part of the line that is screening by the other layers, in the continuum model, eV": 0.0}, {"line": "Ge 2p", "layer": "Si₀.₇₅Ge₀.₂₅", "inner_atoms": 20, "of_which_a_hole_counts_in_the_mean": 1, "shift_eV": "the zero", "Ge 2p binding energy from the valence edge of Si₀.₇₅Ge₀.₂₅, less that of gaseous GeH₄ from the vacuum, eV": {"HSE06": -7.97, "r²SCAN": -7.83, "PBEsol": -7.58}, "standard_deviation_of_their_initial_state_shifts_in_PBEsol_eV": 0.01, "slope_of_the_layer's_initial_state_shifts_along_z_in_PBEsol_eV_per_nm": 0.0, "part of the line that is screening by the other layers, in the continuum model, eV": 0.0}, {"line": "Si 2p", "layer": "Si", "inner_atoms": 80, "of_which_a_hole_counts_in_the_mean": 1, "shift_eV": {"HSE06": 0.0, "r²SCAN": 0.0, "PBEsol": 0.0}, "Si 2p binding energy from the valence edge of Si₀.₇₅Ge₀.₂₅, eV": {"HSE06": 99.37, "r²SCAN": 99.5, "PBEsol": 99.81}, "standard_deviation_of_their_initial_state_shifts_in_PBEsol_eV": 0.0, "slope_of_the_layer's_initial_state_shifts_along_z_in_PBEsol_eV_per_nm": 0.0, "part of the line that is screening by the other layers, in the continuum model, eV": 0.0}], "the_same_atoms_in_the_clean_stack": [{"atom": "Si125", "place": "0.7 Å into the Si from interface 1", "bonds_angstrom": {"Si115": 2.353, "Si131": 2.357, "Si116": 2.357, "Si140": 2.362}, "iao_charge": 0.0, "Si 2p shift, eV": {"HSE06": 0.01, "r²SCAN": 0.0, "PBEsol": 0.0}, "parts_of_PBEsol's_shift_eV": {"initial_state": -0.03, "final_state": 0.03}}, {"atom": "Ge120", "place": "0.7 Å into the Si₀.₇₅Ge₀.₂₅ from interface 1", "bonds_angstrom": {"Si109": 2.381, "Si130": 2.388, "Si124": 2.392, "Ge105": 2.437}, "iao_charge": -0.07, "Ge 2p shift, eV": {"HSE06": 0.0, "r²SCAN": 0.0, "PBEsol": 0.0}, "parts_of_PBEsol's_shift_eV": {"initial_state": 0.0, "final_state": 0.0}}], "with_the_defect": [{"charge": "0", "net_spin_moment_mu_B": 0, "Fermi levels at which our DFT code's HSE06 has it lowest of the charges that stayed at the defect, in eV over the valence edge of Si₀.₇₅Ge₀.₂₅ where that layer comes nearest, in a gap of 0.91 eV": [0.0, 0.45], "place": "2.0 Å into the Si from interface 1", "atoms_with_a_hole": [{"atom": "Si125", "which": "2.1 Å from the defect's centre", "place": "1.0 Å into the Si from interface 1", "bonds_angstrom": {"Si115": 2.349, "Si131": 2.353, "Si116": 2.482}, "bond_angles_degrees": [100, 101, 107], "iao_charge": -0.03, "Si 2p shift, eV": {"HSE06": -0.05, "r²SCAN": -0.17, "PBEsol": -0.16}, "parts_of_PBEsol's_shift_eV": {"initial_state": 0.28, "final_state": -0.44}, "change_eV": {"HSE06": -0.06, "r²SCAN": -0.18, "PBEsol": -0.17}, "parts_of_PBEsol's_change_eV": {"initial_state": 0.3, "final_state": -0.47}, "size_check_eV": 0.07}, {"atom": "Ge120", "which": "3.5 Å from the defect's centre", "place": "0.4 Å into the Si₀.₇₅Ge₀.₂₅ from interface 1", "bonds_angstrom": {"Si124": 2.4, "Ge105": 2.452, "Si109": 2.462, "Si130": 2.535}, "iao_charge": -0.05, "Ge 2p shift, eV": {"HSE06": 0.06, "r²SCAN": 0.01, "PBEsol": -0.01}, "parts_of_PBEsol's_shift_eV": {"initial_state": 0.06, "final_state": -0.07}, "change_eV": {"HSE06": 0.06, "r²SCAN": 0.01, "PBEsol": -0.01}, "parts_of_PBEsol's_change_eV": {"initial_state": 0.07, "final_state": -0.08}, "size_check_eV": 0.02}], "near_atoms_angstrom": {"Si130": [0.84, -1.56, -0.98], "Si150": [1.73, 0.28, 1.03], "Si145": [-1.74, -0.34, 1.06], "Si125": [-0.8, 1.6, -1.06], "Ge120": [-1.06, -2.29, -2.48], "Si156": [1.15, 2.23, 2.51], "Si116": [1.09, 2.27, -2.54], "Si160": [-1.17, -2.27, 2.53], "Si133": [3.64, 1.15, -0.03], "Si155": [-2.46, 1.23, 2.67], "Si112": [2.45, -1.24, -2.67], "Si152": [2.45, -1.26, 2.67], "Si135": [-3.66, -1.18, -0.02], "Si115": [-2.47, 1.25, -2.67], "Si131": [-1.28, 3.63, 0.03], "Si132": [1.28, -3.64, 0.04], "Si110": [1.77, 0.57, -4.02]}, "PBEsol's initial-state changes of the near atoms' lines, with no hole, eV": {"Si130 2p": 0.37, "Si150 2p": 0.43, "Si145 2p": 0.38, "Si125 2p": 0.3, "Ge120 2p": 0.07, "Si156 2p": 0.24, "Si116 2p": 0.19, "Si160 2p": 0.21, "Si133 2p": -0.11, "Si155 2p": -0.1, "Si112 2p": -0.1, "Si152 2p": -0.1, "Si135 2p": -0.11, "Si115 2p": -0.12, "Si131 2p": -0.11, "Si132 2p": -0.1, "Si110 2p": -0.04}}, {"charge": "−1", "net_spin_moment_mu_B": 1, "hirshfeld_spins_in_dft's_HSE06": {"Si125": 0.2, "Si145": 0.26}, "Fermi levels at which our DFT code's HSE06 has it lowest of the charges that stayed at the defect, in eV over the valence edge of Si₀.₇₅Ge₀.₂₅ where that layer comes nearest, in a gap of 0.91 eV": [0.46, 0.61], "place": "2.0 Å into the Si from interface 1", "atoms_with_a_hole": [{"atom": "Si125", "which": "2.1 Å from the defect's centre", "place": "0.9 Å into the Si from interface 1", "bonds_angstrom": {"Si115": 2.345, "Si131": 2.348, "Si116": 2.393}, "bond_angles_degrees": [103, 104, 104], "iao_charge": -0.18, "Si 2p shift, eV": {"HSE06": -1.04, "r²SCAN": -1.04, "PBEsol": -0.87}, "parts_of_PBEsol's_shift_eV": {"initial_state": -0.51, "final_state": -0.36}, "change_eV": {"HSE06": -1.05, "r²SCAN": -1.04, "PBEsol": -0.87}, "parts_of_PBEsol's_change_eV": {"initial_state": -0.49, "final_state": -0.38}, "size_check_eV": 0.07}, {"atom": "Ge120", "which": "3.5 Å from the defect's centre", "place": "0.4 Å into the Si₀.₇₅Ge₀.₂₅ from interface 1", "bonds_angstrom": {"Si124": 2.407, "Ge105": 2.455, "Si109": 2.468, "Si130": 2.544}, "iao_charge": -0.05, "Ge 2p shift, eV": {"HSE06": -0.16, "r²SCAN": -0.19, "PBEsol": -0.17}, "parts_of_PBEsol's_shift_eV": {"initial_state": -0.11, "final_state": -0.06}, "change_eV": {"HSE06": -0.16, "r²SCAN": -0.19, "PBEsol": -0.17}, "parts_of_PBEsol's_change_eV": {"initial_state": -0.11, "final_state": -0.06}, "size_check_eV": 0.01}], "near_atoms_angstrom": {"Si150": [1.66, 0.25, 0.97], "Si130": [0.83, -1.5, -0.93], "Si125": [-0.63, 1.67, -1.19], "Si145": [-1.71, -0.52, 1.21], "Ge120": [-1.06, -2.25, -2.46], "Si156": [1.13, 2.2, 2.48], "Si116": [1.13, 2.39, -2.65], "Si160": [-1.23, -2.38, 2.64], "Si133": [3.61, 1.15, -0.04], "Si152": [2.41, -1.27, 2.65], "Si112": [2.45, -1.2, -2.66], "Si155": [-2.47, 1.16, 2.67], "Si115": [-2.41, 1.3, -2.66], "Si135": [-3.63, -1.18, 0.03], "Si131": [-1.26, 3.61, -0.03], "Si132": [1.25, -3.62, 0.05], "Si165": [-0.63, 1.77, 4.0]}, "PBEsol's initial-state changes of the near atoms' lines, with no hole, eV": {"Si150 2p": 0.32, "Si130 2p": 0.25, "Si125 2p": -0.49, "Si145 2p": -0.39, "Ge120 2p": -0.11, "Si156 2p": 0.07, "Si116 2p": -0.26, "Si160 2p": -0.24, "Si133 2p": -0.27, "Si152 2p": -0.28, "Si112 2p": -0.26, "Si155 2p": -0.34, "Si115 2p": -0.36, "Si135 2p": -0.34, "Si131 2p": -0.35, "Si132 2p": -0.27, "Si165 2p": -0.24}}, {"charge": "−2", "net_spin_moment_mu_B": 0, "Fermi levels at which our DFT code's HSE06 has it lowest of the charges that stayed at the defect, in eV over the valence edge of Si₀.₇₅Ge₀.₂₅ where that layer comes nearest, in a gap of 0.91 eV": [0.61, 0.91], "place": "2.0 Å into the Si from interface 1", "new_bonds_angstrom": {"Si130–Si145": 2.62, "Si130–Si150": 2.57}, "broken_bonds_angstrom": {"Si112–Si130": 2.68, "Si130–Si132": 2.69}, "atoms_with_a_hole": [{"atom": "Si125", "which": "2.1 Å from the defect's centre", "place": "0.7 Å into the Si from interface 1", "bonds_angstrom": {"Si115": 2.356, "Si116": 2.356, "Si131": 2.426}, "bond_angles_degrees": [101, 101, 107], "iao_charge": -0.11, "Si 2p shift, eV": {"HSE06": -0.9, "r²SCAN": -0.89, "PBEsol": -0.77}, "parts_of_PBEsol's_shift_eV": {"initial_state": -0.61, "final_state": -0.16}, "change_eV": {"HSE06": -0.91, "r²SCAN": -0.89, "PBEsol": -0.77}, "parts_of_PBEsol's_change_eV": {"initial_state": -0.59, "final_state": -0.18}, "size_check_eV": 0.05}, {"atom": "Ge120", "which": "3.5 Å from the defect's centre", "place": "0.4 Å into the Si₀.₇₅Ge₀.₂₅ from interface 1", "bonds_angstrom": {"Si124": 2.41, "Ge105": 2.457, "Si109": 2.46, "Si130": 2.691}, "iao_charge": -0.15, "Ge 2p shift, eV": {"HSE06": -0.93, "r²SCAN": -0.91, "PBEsol": -0.8}, "parts_of_PBEsol's_shift_eV": {"initial_state": -0.69, "final_state": -0.11}, "change_eV": {"HSE06": -0.93, "r²SCAN": -0.91, "PBEsol": -0.8}, "parts_of_PBEsol's_change_eV": {"initial_state": -0.69, "final_state": -0.11}, "size_check_eV": -0.02}], "near_atoms_angstrom": {"Si130": [0.33, -0.86, -0.61], "Si145": [-1.63, -0.77, 1.13], "Si125": [-0.51, 1.53, -1.38], "Si150": [1.77, 0.37, 1.13], "Ge120": [-1.09, -2.23, -2.44], "Si112": [2.23, -1.09, -2.48], "Si132": [1.11, -3.35, 0.03], "Si156": [1.22, 2.26, 2.56], "Si155": [-2.34, 1.06, 2.57], "Si131": [-1.16, 3.46, -0.07], "Si133": [3.65, 1.22, -0.01], "Si115": [-2.42, 1.25, -2.72], "Si135": [-3.64, -1.27, 0.01], "Si152": [2.46, -1.25, 2.7], "Si116": [1.18, 2.45, -2.74], "Si160": [-1.23, -2.49, 2.69], "Si165": [-0.59, 1.75, 3.99]}, "PBEsol's initial-state changes of the near atoms' lines, with no hole, eV": {"Si130 2p": 0.43, "Si145 2p": -0.53, "Si125 2p": -0.59, "Si150 2p": -0.47, "Ge120 2p": -0.69, "Si112 2p": -0.53, "Si132 2p": -0.54, "Si156 2p": -0.25, "Si155 2p": -0.27, "Si131 2p": -0.3, "Si133 2p": -0.5, "Si115 2p": -0.56, "Si135 2p": -0.52, "Si152 2p": -0.54, "Si116 2p": -0.57, "Si160 2p": -0.53, "Si165 2p": -0.37}}], "agreement_of_the_functionals_on_the_changes": {"margin": 0.1, "all methods": {"on_each_atom's_sign": {"agree": 4, "disagree": 0, "too_close_to_tell": 2}, "on_each_pair's_order": {"agree": 11, "disagree": 0, "too_close_to_tell": 4}}, "r²SCAN against HSE06": {"on_each_atom's_sign": {"agree": 4, "disagree": 0, "too_close_to_tell": 2}, "on_each_pair's_order": {"agree": 13, "disagree": 0, "too_close_to_tell": 2}, "mean_difference": -0.025, "mean_absolute_difference_as_percent_of_the_mean_size": 7.9, "mean_absolute_difference_in_changes_between_atoms_as_percent_of_their_mean_size": 10.7}, "PBEsol against HSE06": {"on_each_atom's_sign": {"agree": 4, "disagree": 0, "too_close_to_tell": 2}, "on_each_pair's_order": {"agree": 11, "disagree": 0, "too_close_to_tell": 4}, "mean_difference": 0.0433, "mean_absolute_difference_as_percent_of_the_mean_size": 20.2, "mean_absolute_difference_in_changes_between_atoms_as_percent_of_their_mean_size": 24.9}}, "median minutes for one hole on 32 CPUs, with each functional starting from the last one's orbitals": {"PBEsol": 3.8, "r²SCAN": 6.0, "HSE06": 29.2}, "run_times": ["single points of the ground state in VASP, in PBEsol, then r²SCAN, then HSE06, 4 runs (239 to 240 atoms): 1,903 to 7,960 s each on 32 vCPUs (AMD EPYC, Intel Xeon).", "single points with a core hole in VASP, in PBEsol, then r²SCAN, then HSE06, 11 runs (239 to 240 atoms): 1,579 to 4,660 s each on 32 vCPUs (AMD EPYC, Intel Xeon).", "single points with a core hole in VASP, in PBEsol, then r²SCAN, 2 runs (239 atoms): 410 to 1,611 s each on 32 vCPUs (AMD EPYC)."]}